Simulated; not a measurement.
{"formula": "Ba2HoSbO6", "space_group": "Fm-3m", "property": "dielectric response", "method": {"name": "r²SCAN perturbation theory, at 0 K", "program": "our DFT code", "known_error": "In our tests against measurements, in r²SCAN, electronic permittivities of main-group and closed-shell compounds were typically 4% too high (65 crystals), and static ones from 20 to 40 were 16% off (20, mostly measured at room temperature); in oxides with 4f in the core, three electronic ones were within 7% and four static ones under 30 were 1 to 22% off."}, "notes": ["The indices and the reflectance, at normal incidence, hold well below the gap and above the vibrations, and the polarisability is by Clausius and Mossotti's relation.", "Tensors have x along a and y in the plane of a and b, and a Born tensor is that of the atom at its site's listed position, with a row for each direction of the field.", "The listed frequencies are harmonic, at Γ and transverse, with each degenerate set given once. Stability away from Γ wasn't calculated.", "The values leave out spin–orbit coupling.", "The remaining notes are on the crystal's structure and ground state.", "Ho is calculated as trivalent, with its 4f electrons held in the core, so their moment and levels are left out. Its PAW file is pslibrary's, regenerated with an added f projector that was set by agreement with VASP.", "The gap in r²SCAN is usually too narrow, but the 4f levels that are left out, above all Pr's and Tb's, can really lie inside a wide gap, and make the real one narrower still.", "The ground state's values with spin–orbit coupling are our DFT code's without it, plus the changes that VASP finds in r²SCAN, since our DFT code can't add it with our PAW files that hold 4f electrons in the core."], "values": {"static_permittivity": 21.1, "electronic_permittivity": 3.97, "ionic_permittivity": 17.1, "refractive_index": 1.99, "principal_refractive_indices": [1.992, 1.992, 1.992], "birefringence": 0.0, "reflectance_below_the_gap": 0.11, "electronic_polarisability_Å3_per_formula_unit": 17.7, "static_permittivity_tensor": [[21.1, 0, 0], [0, 21.1, 0], [0, 0, 21.1]], "electronic_permittivity_tensor": [[3.97, 0, 0], [0, 3.97, 0], [0, 0, 3.97]], "born_charges_e": [{"site": "Ba", "mean": 2.72}, {"site": "Ho", "mean": 4.26}, {"site": "Sb", "mean": 4.89}, {"site": "O", "mean": -2.43, "tensor": [[-3.36, 0, 0], [0, -1.97, 0], [0, 0, -1.97]]}], "infrared_active_frequencies_cm-1": [110, 191, 322, 614], "permittivity_that_each_adds": [7.74, 5.78, 2.68, 0.91], "other_optical_frequencies_cm-1": [47, 103, 240, 374, 578, 764], "highest_polar_longitudinal_frequency_cm-1": 712}, "structure": {"cell": {"a": 8.412}, "sites": [["Ba", "8c", 0.25, 0.25, 0.25], ["Ho", "4a", 0, 0, 0], ["Sb", "4b", 0.5, 0.5, 0.5], ["O", "24e", 0.2632, 0, 0]], "relaxed_in": "r²SCAN", "starting_structure": "a calculated one from the Materials Project"}, "ground_state": {"method": "r²SCAN", "program": "our DFT code", "energy_above_hull_meV_per_atom": 0, "magnetic_order_without_4f_moments": "none"}, "notes_on_the_results": {"notes": ["Of the 17.1 that the ions add to the mean permittivity, 7.74 comes from the vibration at 110 cm⁻¹ (kinetic energy 58% Ba, 16% O, 14% Ho and 13% Sb), 5.78 from that at 191 cm⁻¹ (58% Ho, 31% O and 11% Sb) and 2.68 from that at 322 cm⁻¹ (53% Sb and 45% O). The polar vibrations' mean frequency, weighted by what each adds and taken over inverse squares, is 144 cm⁻¹.", "The lowest optical vibration's kinetic energy is 100% O, and the highest one's 100% O.", "The structure's symmetry forbids piezoelectricity."]}, "run_times": {"this_property": ["Our DFT code, r²SCAN DFPT Γ-point phonons, permittivity and Born charges with their ground state (10 atoms, 4×4×4 k-mesh, 4×4×4 k-mesh for the field's response in a reduced basis, 8×8×8 k-mesh for the sum of the electric susceptibility): 5.2 min on 4 vCPUs (Intel Xeon)."]}}